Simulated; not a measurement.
{"step": "SiH4* → SiH3* + H*", "covered_by": "acac*, 3 in the cell, or 1.8 a nm²", "abbreviations": {"acac": "acetylacetonate, C5H7O2"}, "face": "Mo(321)", "about": "Part of a network of reactions for the thermal atomic layer deposition of Mo on itself. The slab was cut from the crystal at rev-vdW-DF2's lattice (a = 3.149 Å), and is 8.2 Å thick, with its lowest 45% of atoms held. It has narrow (110) terraces, between close-packed steps. In rev-vdW-DF2's tests of this slab with Cl, CO and an adatom, a finer k-mesh than the energies' moved an energy of adsorption by up to 0.02 eV (0.9%), a wider cell (where the site was the same) by 0.010 eV (0.5%), and more held layers by 0.007 eV (0.4%), where the percentages are of those energies' mean size.", "method": "Plane-wave PAW DFT in our DFT code. rev-vdW-DF2 made the structures and vibrations, from starts that learned potentials proposed, and r²SCAN+rVV10, optB88-vdW and RPBE are single points on those structures. optB88-vdW is close kin to rev-vdW-DF2, so their agreement shows little. RPBE has no dispersion, so it binds large fragments too weakly, to the slab and to each other. A star marks what is adsorbed. Energies are electronic, with no zero-point energy unless they say so. PET-MAD ran with D3 dispersion. The slab is Mo99, with its lowest 45 atoms held, in a cell of 1.67 nm² by 27.5 Å, with a dipole correction. Its k-mesh is 2×2 shifted for structures and 2×2 shifted for energies, which are extrapolated from a Gaussian smearing of 0.2 eV. Each energy had a search for lower electronic states. rev-vdW-DF2's also tested for a magnet, and the other methods have spin only where it found one. In a bond or a structure the slab's atoms are marked (s) and the layer's (l), and z is from the slab's highest atom under the layer alone. Atoms count as bonded within 1.22 times the sum of their covalent radii plus 0.1 Å, and hollows of different stacking aren't told apart. Wavenumbers are with the slab held still, so by the reduced mass the stretch of a bond to one of its atoms is too low, by up to about half where that atom is much the lighter. The layer is held still too, so the stretch of a heavy atom's bond to one of its light atoms can be several times too low. The layer's copies are spectators, and whatever the equation names is added to them. Every structure has that same count, which stay whole on the slab but are arranged anew, and its energy is taken against the layer alone, as its own search arranged it, which needn't be the lowest way. What is added can squeeze the spectators into the rest of a small cell, which can cost more than on a wide face at this coverage. Only a metal atom that is added, bare or in a complex, may bond to spectators, and not if one of its ligands is their like. Any other bond to one counts as another species, and so as another step. Whether such a layer would form, or last at a process's temperature, isn't tested here. Each reactant and product is at its lowest found, in a cell of its own with the whole layer. But SiH4* was sought by landing the free molecule, so a lower form may lie behind a barrier. A path may pass through such a form, and the values still count from the given one.", "the_layer_alone_in_rev-vdW-DF2": {"copies_by_their_bonds": {"C to 1 Mo; C to 2 Mo (×2); O to 2 Mo (×2)": 2, "O to 2 Mo (×2)": 1}}, "search": "The learned potential PET-MAD began 18 scans and 40 guesses with the bonds half made, tried tops in 96 further arrangements of the spectators, and refined the lowest. DFT tried 3 of its lowest paths, and a lower one may exist. Moves between sites, of the spectators too, are taken to be faster than the step.", "known_errors": ["Against 15 barriers of small molecules on Ru, Rh, Ir and NiAl, derived from measurements (three are those of functionals that match molecular beams, one of them RPBE), the mean absolute error was 0.41 eV (46% of the mean size) in rev-vdW-DF2, 0.50 (55%) in r²SCAN+rVV10, 0.35 (39%) in optB88-vdW and 0.16 (18%) in RPBE. On average rev-vdW-DF2 put the 7 from the gas 0.56 eV (77%) too low, the 5 splittings on the surface 0.29 eV (31%) too low and the 3 recombinations 0.28 eV (22%) too high. In rev-vdW-DF2, 29 differences between them of over 0.2 eV (0.87 on average) were 58% off, and 86% had the right sign. So rev-vdW-DF2 missed our pass mark (0.2 eV and 25%, with differences under 50% off and 85% right in sign). RPBE met it. Trends between faces are barely tested. No measured case had a halogen, a precursor or a large ligand, or was on Mo or a silicide.", "That check is of clean faces. Among spectators only two values were checked, water's binding among O on Ru and CO's barrier to burning among O on Rh (with 0.44 of a layer, against the measured 0.5), and the mean absolute error was 0.18 eV (20% of the mean size) in rev-vdW-DF2, 0.33 (37%) in r²SCAN+rVV10, 0.18 (21%) in optB88-vdW and 0.27 (30%) in RPBE. These are too few for a pass.", "A lower arrangement may exist. A fragment that is no step's reactant has seldom had such a start.", "Of 161 random states and tops on covered faces, a search twice as long from another seed found one lower by over 0.1 eV for 29 (18%), by 1.12 eV at most, and only a higher one for 25. It found one for 1 of the 2 that had none.", "In 14 random cases with no spin in the narrower cells, VASP's r²SCAN+rVV10 gave the saddles' heights over their two ends within 0.008 eV of this program's on average (1.0% of their mean size), and 0.04 eV at worst."], "outcome": "The top is a saddle that was converged on DFT's forces, with a negative curvature along its mode. DFT relaxations from its two sides gave the structures before and after it. Those could stop at 0.05 eV/Å, so either may be a shelf and no true minimum.", "top_above_the_reactants_eV": {"covered": {"rev-vdW-DF2": 0.05, "r²SCAN+rVV10": 0.06, "optB88-vdW": 0.03, "RPBE": 0.03, "range": "0.03 eV, of values near zero (0.03 eV without RPBE)"}}, "top_above_the_free_molecule_eV": {"covered": {"rev-vdW-DF2": -1.64, "r²SCAN+rVV10": -1.93, "optB88-vdW": -1.46, "RPBE": -0.71, "range": "1.22 eV, 85% of their mean size (0.47 eV without RPBE)", "signs": "agree"}}, "top_above_the_products_eV": {"covered": {"rev-vdW-DF2": 1.89, "r²SCAN+rVV10": 2.07, "optB88-vdW": 1.68, "RPBE": 1.62, "range": "0.45 eV, 25% of their mean size (0.39 eV without RPBE)"}}, "reaction_energy_eV": {"covered": {"r²SCAN+rVV10": -2.01, "optB88-vdW": -1.65, "RPBE": -1.58, "signs": "agree"}}, "entrance": "PET-MAD pressed the molecule through the layer onto the slab and lifted it off in several ways, and DFT relaxed only the highest point of the lowest one or two, with the height of its centre held and springs that keep its bonds from stretching far, which can raise it. A point whose layer then moved by over 0.8 Å is passed over, so the easiest way in may be lower. It lay 6.5 Å from the slab, and at -0.08 eV against the free molecule in rev-vdW-DF2. So no clear barrier over the gas was seen, but the potential may hide one further in.", "rates": {"about": "By transition-state theory, at kT/h over the highest in free energy of the top and the two sides, with no tunnelling, diffusion or count of equivalent paths. Where two fragments meet, a constant is per site, and is to be multiplied by both coverages. The adsorbate's atoms vibrate harmonically on a rigid slab, with imaginary modes and those under 50 cm⁻¹ raised to that, which understates the entropy of what is loosely bound. They leave out the layer's own vibrations and the entropy of its arrangements.", "°C": [200, 300, 400], "forward": {"rev-vdW-DF2_zero_point_change_to_the_top_eV": -0.03, "rev-vdW-DF2_prefactor_over_the_top_at_300_°C_per_s": "6.3e+12", "log10_rate_constant_per_s": {"rev-vdW-DF2": [12.5, 12.6, 12.7], "r²SCAN+rVV10": [12.4, 12.5, 12.6], "optB88-vdW": [12.8, 12.8, 12.8], "RPBE": [12.7, 12.8, 12.8], "range": [0.4, 0.3, 0.2], "range_without_RPBE": [0.4, 0.3, 0.2]}}, "backward": {"rev-vdW-DF2_zero_point_change_to_the_top_eV": 0.01, "rev-vdW-DF2_prefactor_over_the_top_at_300_°C_per_s": "6.5e+12", "log10_rate_constant_per_s": {"rev-vdW-DF2": [-7.4, -3.9, -1.4], "r²SCAN+rVV10": [-9.4, -5.5, -2.8], "optB88-vdW": [-5.2, -2.1, 0.1], "RPBE": [-4.5, -1.5, 0.7], "range": [4.9, 4.0, 3.5], "range_without_RPBE": [4.2, 3.4, 2.9]}}, "from_the_gas": {"about": "Of an ideal gas that is trapped at every collision, and then either leaves or takes this step, on 15 sites a nm². It assumes a free way to where the path begins, which may be a ready hole in the layer, so the real chance may be orders of magnitude lower.", "collisions_per_site_and_s_at_10_Pa": [14000.0, 13000.0, 12000.0], "log10_chance_per_collision_if_the_way_in_is_free": {"rev-vdW-DF2": [0.0, 0.0, 0.0], "r²SCAN+rVV10": [0.0, 0.0, 0.0], "optB88-vdW": [0.0, 0.0, 0.0], "RPBE": [0.0, 0.0, 0.0], "range": [0.0, 0.0, 0.0], "range_without_RPBE": [0.0, 0.0, 0.0]}}}, "in_rev-vdW-DF2": {"apart": {"SiH4*": "Si to 5 Mo; H to 3 Mo; H to 1 Mo (×2)", "H*": "H to 2 Mo", "SiH3*": "Si to 6 Mo; H to 1 Mo (×2)"}, "along_the_path": {"before": {"eV_against_the_top_on_the_structures_mesh": -0.05, "parting_Si1–H2_Å": 1.86, "bonded": "Si to 5 Mo; H to 3 Mo; H to 1 Mo (×2)"}, "top": {"eV_against_the_top_on_the_structures_mesh": 0.0, "parting_Si1–H2_Å": 1.97, "bonded": "Si to 3 Mo; H to 3 Mo; H to 1 Mo"}, "after": {"eV_against_the_top_on_the_structures_mesh": -1.18, "parting_Si1–H2_Å": 3.11, "bonded": "Si to 3 Mo; H to 3 Mo; H to 1 Mo (×2)"}}, "at_the_top": {"bonds_to_the_slab_Å": {"Si1–Mo(s)": [2.6, 2.77, 2.87], "H2–Mo(s)": [1.82, 1.88, 1.96], "H4–Mo(s)": [1.93]}, "own_bonds_Å": {"Si1–H3": 1.51, "Si1–H4": 1.66, "Si1–H5": 1.57}, "bader_charge_e": -0.88, "bader_charges_e": {"Si1": 1.45, "H2": -0.47, "H3": -0.64, "H4": -0.6, "H5": -0.62}, "work_function_eV": {"the_layer_alone": 3.55, "with_it": 3.61}, "wavenumbers_cm-1": "130i 140 241 290 412 583 667 699 868 1126 1252 1276 1520 1688 2017", "to_the_nearest_spectators_Å": ["H5–H(l) 2.69", "Si1–H(l) 3.25", "H5–O(l) 4.00"]}}, "notes": ["Some of the clean face's values are from a cell of another width.", "The clean face's top is no saddle."], "doubts": ["Some of these results are doubtful; see the notes after them."], "notes_on_the_results": {"doubts": ["In rev-vdW-DF2 2 of 4 starts of SiH4* didn't stay as they were. The lowest of those became SiH3* + H*, 0.51 eV below the given state, which may be short-lived.", "On PET-MAD 37 of 56 starts of SiH4* broke up, so it may split where it reaches the slab, as most of those starts put it in a ready hole in the layer. Its state is only the lowest that stayed whole."]}, "run_times": ["a search for a fragment's layers with the learned potential PET-MAD (225 atoms): 10,186 s on 16 vCPUs (AMD EPYC).", "anneals by molecular dynamics, and relaxations with a learned potential, and not DFT (141 atoms): 88 s on one shared H100.", "relaxations with a learned potential, and not DFT (141 atoms): 3 s on one shared H100.", "rev-vdW-DF2 relaxation of a slab in our DFT code, 4 runs (141 atoms): 270 to 984 s each on 16 vCPUs (AMD EPYC).", "rev-vdW-DF2 single point on a slab in our DFT code, with a search for lower electronic states, 4 runs (141 to 146 atoms): 96 to 854 s each on 16 vCPUs (AMD EPYC, Intel Xeon).", "a search for a fragment's poses with the learned potential PET-MAD (104 atoms): 295 s on 16 vCPUs (Intel Xeon).", "a search for a step's saddles with the learned potential PET-MAD, 2 runs (104 to 146 atoms): 899 to 2,303 s each on 16 vCPUs (AMD EPYC, Intel Xeon).", "a search for a fragment's poses among spectators with the learned potential PET-MAD (146 atoms): 1,041 s on 16 vCPUs (AMD EPYC).", "rev-vdW-DF2 search for a saddle and its ends in our DFT code, with the learned potential PET-MAD choosing the steps (146 atoms): 3,722 s on 16 vCPUs (AMD EPYC).", "r²SCAN+rVV10 single point on a slab in our DFT code, with a search for lower electronic states, 2 runs (141 to 146 atoms): 347 to 633 s each on 16 vCPUs (AMD EPYC, Intel Xeon).", "optB88-vdW single point on a slab in our DFT code, with a search for lower electronic states, 2 runs (141 to 146 atoms): 205 to 267 s each on 16 vCPUs (AMD EPYC, Intel Xeon).", "RPBE single point on a slab in our DFT code, with a search for lower electronic states, 2 runs (141 to 146 atoms): 62 to 74 s each on 16 vCPUs (AMD EPYC).", "rev-vdW-DF2 force constants of an adsorbate by finite differences in our DFT code (146 atoms): 932 s on 16 vCPUs (AMD EPYC)."]}